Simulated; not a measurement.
{"formula": "SrLaY2S4", "space_group": "P2/m", "property": "orbital make-up of the electronic states", "method": {"name": "r²SCAN, with Löwdin's projections of the states", "program": "our DFT code", "known_error": "In our tests on 61 crystals, our DFT code and VASP agreed within 0.05 eV on a centre and 1 point on a share nine times in ten, but another choice of orbitals often changes a share by 10 to 60% of itself, and typically moves a centre by 0.1 eV, or by 0.3 for an early metal's d and 0.7 for a metal's p."}, "notes": ["Our DFT code projects the states on free atoms' orbitals, made orthogonal by Löwdin's method, and our own script averages over energy, so counts and shares are approximate.", "A shell's centre is the mean energy of the middle 80% of its filled states, over all its element's atoms, and its marks are the means around their 10% and 90% points. Its count includes its share of the bonds, so a formally empty shell has one too.", "Energies are from the Fermi level, and states are counted down to −12 eV, or −17 for La 5d, Y 4d and S 3p. A shell may have gaps between its marks, so its centre is a mean and needn't be a level. Weight in a distant band can pull a mark far out, and the centre too.", "Densities of states are of both spins, and are converged to about 5%, except beside narrow peaks and in dips. Those at the Fermi level are averaged over about 0.1 eV, so beside a steep edge they take in its tail.", "The rest of the states lies in shells that aren't named, such as most elements' outer s, or in no orbital, as between the atoms. Most metals' empty p shells aren't projected on, so their neighbours' counts and shares take in part of that weight.", "The empty d shell of Sr is projected on for the shares, and not for the counts.", "The d shells of Sr, La and Y are wide enough to take in part of the neighbours' states, so their weight in the filled states and at the Fermi level can be too high.", "The f shell of La is empty in the free atom, so its count is mixed in from other states, and its weight in the filled states and at the Fermi level depends much on the projection."], "structure": {"cell": {"a": 7.002, "b": 4.021, "c": 7.058, "beta": 109.11}, "sites": [["Sr", "1a", 0, 0, 0], ["La", "1e", 0.5, 0.5, 0], ["Y", "1f", 0, 0.5, 0.5], ["Y", "1g", 0.5, 0, 0.5], ["S", "2m", 0.2425, 0, 0.7297], ["S", "2n", 0.2565, 0.5, 0.2703]], "relaxed_in": "r²SCAN", "starting_structure": "a calculated one from the Alexandria database"}, "values": {"filled_shells": {"La 5d": {"electrons_per_atom": 2.3, "centre_eV": null, "lower_mark_eV": null, "upper_mark_eV": -0.3}, "La 4f": {"electrons_per_atom": 0.2, "centre_eV": -2.54, "lower_mark_eV": -5.3, "upper_mark_eV": -0.1}, "Y 4d": {"electrons_per_atom": 2.1, "centre_eV": null, "lower_mark_eV": null, "upper_mark_eV": -0.3}, "S 3p": {"electrons_per_atom": 4.8, "centre_eV": -5.05, "lower_mark_eV": -6.1, "upper_mark_eV": -4.3}}, "states_at_the_fermi_level_per_eV_per_atom": 0.41, "mean_states_per_eV_per_atom_in_ranges_from_the_fermi_level": {"−1.5 to 0 eV": 0.24, "−0.3 to 0 eV": 0.34, "0 to 0.3 eV": 0.46, "0 to 1.5 eV": 0.71}, "shares_at_the_fermi_level_percent": {"Y 4d": 45, "La 5d": 25, "Sr 4d": 9, "S 3p": 7, "La 4f": 6, "the rest": 7}, "states_at_the_fermi_level_per_eV_per_atom_of_its_element": {"Sr 4d": 0.31, "La 5d": 0.82, "La 4f": 0.21, "Y 4d": 0.75, "S 3p": 0.062}}, "ground_state": {"method": "r²SCAN", "program": "our DFT code", "energy_above_hull_meV_per_atom": 26, "magnetic_order": "none"}, "notes_on_the_results": {"notes": ["Part of La 5d lies far down, among the s bands, which pull its lower mark down to −10.5 eV, and can pull its centre too, which comes out at −3.54 eV, so neither is given as a value.", "Part of Y 4d lies far down, among the s bands, which pull its lower mark down to −11.3 eV, and can pull its centre too, which comes out at −4.14 eV, so neither is given as a value.", "Within 1.5 eV of the Fermi level the density of states, per eV and atom and averaged over about 0.1 eV, is highest (1.73) at the upper end of that range. Within 1.5 eV of the Fermi level it is lowest (0.090) at the lower end of that range."]}, "run_times": {"this_property": ["Our DFT code, r²SCAN single point with density of states, 2 runs (8 atoms, 324 k-points, 1,600-point k-mesh for the density of states): 31 to 34 s each on 16 vCPUs (AMD EPYC).", "Of these, the runs added for the analysis of the shells (methods run: r²SCAN) used 8.3 vCPU-minutes.", "Of these, the runs added for the analysis of the Fermi level (methods run: r²SCAN) used 9.1 vCPU-minutes.", "A calculation may also rest on runs that weren't added for it."]}}